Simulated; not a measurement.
{"formula": "Cs3CuSn4", "space_group": "Pmmn", "property": "electric field gradients and quadrupole couplings", "method": {"name": "r²SCAN", "program": "dft", "known_error": "In our tests on 74 crystals, 83 quadrupole couplings of various elements lay typically 10% from the measured ones, and within 25% four times in five, though small ones can be far off."}, "notes": ["The gradients are for atoms at rest. Vzz is the tensor's principal value of largest size. A coupling is the size of eQVzz/h, for the isotope's tabulated quadrupole moment Q (Stone, IAEA, INDC(NDS)-0833, 2021). A site's number counts its element's sites in the structure's order.", "Spin–orbit coupling is left out, which can move the gradients at and beside Sn. In our tests it moved some heavy elements' by next to nothing, and Bi's in Bi₂Se₃ by over half.", "The remaining notes are on the crystal's structure and ground state.", "In an intermetallic compound, boride, carbide or silicide of a transition metal, the gap in r²SCAN can be too wide as well as too narrow."], "caution": "Some of these results are doubtful; see the notes after them.", "values": {"sites": {"Cs1": {"Vzz_1e21_V_per_m2": 12.5, "asymmetry": 0.52, "isotope": "133Cs", "quadrupole_coupling_size_MHz": 1.04, "highest_NQR_line_MHz": 0.217}, "Cs2": {"Vzz_1e21_V_per_m2": -6.14, "asymmetry": 0.09, "isotope": "133Cs", "quadrupole_coupling_size_MHz": 0.509, "highest_NQR_line_MHz": 0.109}, "Cu": {"Vzz_1e21_V_per_m2": -6.76, "asymmetry": 0.12, "Vzz_axis": "along c", "isotope": "63Cu", "quadrupole_coupling_size_MHz": 36.0, "highest_NQR_line_MHz": 18.0}, "Sn1": {"Vzz_1e21_V_per_m2": -4.38, "asymmetry": 0.94}, "Sn2": {"Vzz_1e21_V_per_m2": 4.65, "asymmetry": 0.68}}}, "structure": {"origin_choice": 2, "cell": {"a": 7.633, "b": 13.995, "c": 6.437}, "sites": [["Cs", "2a", 0.25, 0.25, 0.0426], ["Cs", "4e", 0.25, 0.0127, 0.6562], ["Cu", "2b", 0.25, 0.75, 0.811], ["Sn", "4e", 0.25, 0.6423, 0.1534], ["Sn", "4f", 0.5522, 0.25, 0.5314]], "relaxed_in": "r²SCAN", "starting_structure": "a calculated one from the Alexandria database"}, "ground_state": {"method": "r²SCAN", "program": "dft", "energy_above_hull_meV_per_atom": 8, "magnetic_order": "none"}, "notes_on_the_results": {"notes": ["By Löwdin's projections, Cu's d orbitals hold 9.79 electrons, and dxy + dx²−y² − (dxz + dyz)/2 − dz² is +0.07, with z along the axis of Vzz. These counts move charge from anions to cations, so they compare only between sites with like neighbours, and to about 0.03 electron. A positive imbalance makes Vzz more positive, but uneven p orbitals, which aren't counted, often outweigh it.", "Where the asymmetry is near 1, Vzz's sign and axis say little."]}, "run_times": {"this_property": ["r²SCAN single point with electric field gradients (16 atoms, 60 k-points): 49 s on 4 vCPUs (Intel Xeon).", "r²SCAN single point (16 atoms, 60 k-points): 74 s on 4 vCPUs (Intel Xeon).", "Together these used 8.2 vCPU-minutes."]}}